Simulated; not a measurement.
{"formula": "Ca8Ag2Al", "space_group": "C2/m", "property": "relaxed structure and formation energy", "method": {"name": "r²SCAN", "program": "dft", "known_error": "On alloys and other crystals with few anions or none in our tests, it missed measured formation enthalpies by 0.05 eV per atom and volumes by 1.5% on average. Its competing phases and elements may have used any of our builds. Put on one zero, their energies agreed within 0.13 meV per atom in nine of ten, but about one magnetic run in fifty ended in another state."}, "notes": ["A learned potential took the relaxation's first steps, and DFT finished it. No distortion of lower symmetry was looked for, except any that an order of spins or orbitals brings, so the crystal may be unstable against one.", "The hull is built from a list of measured and predicted phases of these elements, in the same method. Most of those were relaxed by a learned potential and then loosely by DFT, which in a few left the potential's cell as it was.", "In our tests the cohesive energies of 22 transition metals missed by 0.4 eV per atom on average, and a compound carries its elements' errors in proportion.", "The states at the Fermi level are averaged over about 0.1 eV.", "A label such as Ca1 counts that element's sites, in the structure's order.", "The formation energy is relative to fcc Ca, fcc Ag and fcc Al.", "Our list of phases has no other structure of this formula, so none was compared."], "caution": "Some of these results are doubtful; see the notes after them.", "values": {"formation_energy_eV_per_atom": -0.118, "energy_above_hull_meV_per_atom": 72, "cohesive_energy_eV_per_atom": 2.48, "band_gap_eV": 0.0, "states_at_fermi_level_per_eV_per_atom": 0.6, "unenhanced_sommerfeld_coefficient_mJ_per_K2_per_mol_of_atoms": 1.42, "density_g_per_cm3": 2.57, "volume_Å3_per_atom": 33.05, "magnetic_order": "none", "dimensions_of_bonding": 3, "is_polar": false, "nearest_neighbours_Å": {"Ca–Ag": 3.1, "Ca–Al": 3.28}, "neighbours": {"Ca1": "2 Ag at 3.10 Å, 1 Al at 3.28 Å and 8 Ca at 3.68 to 4.11 Å", "Ca2": "2 Ag at 3.19 Å, 1 Al at 3.35 Å and 8 Ca at 3.62 to 4.11 Å", "Ca3": "2 Ag at 3.13 and 3.18 Å (106° apart), 8 Ca at 3.52 to 3.84 Å and 2 Al at 3.79 and 3.83 Å", "Ag": "8 Ca at 3.10 to 3.19 Å [square antiprism]", "Al": "12 Ca (4 at 3.28 to 3.35 and 8 at 3.79 to 3.83 Å) [cuboctahedron]"}, "lowest_mixture_of_other_formulas": [{"formula": "Ca3Ag", "space_group": "Pnma", "share_of_atoms": 0.545, "formation_energy_eV_per_atom": -0.178, "structure_is_by_analogy": true}, {"formula": "Ca8Al3", "space_group": "P-1", "share_of_atoms": 0.333, "formation_energy_eV_per_atom": -0.185, "structure_is_from": "the Materials Project"}, {"formula": "Ca5Ag3", "space_group": "I4/mcm", "share_of_atoms": 0.121, "formation_energy_eV_per_atom": -0.257, "structure_is_from": "the Materials Project"}], "energy_above_that_mixture_meV_per_atom": 72}, "structure": {"cell": {"a": 9.384, "b": 13.933, "c": 5.759, "beta": 105.05}, "sites": [["Ca", "4g", 0, 0.2355, 0], ["Ca", "4i", 0.3694, 0, 0.1829], ["Ca", "8j", 0.1943, 0.1272, 0.5861], ["Ag", "4h", 0, 0.317, 0.5], ["Al", "2a", 0, 0, 0]], "relaxed_in": "r²SCAN", "before_relaxation": {"source": "a calculated one from the Alexandria database", "space_group": "C2/m", "cell": {"a": 9.368, "b": 13.967, "c": 5.794, "beta": 105.7}, "sites": [["Ca", "4g", 0, 0.2335, 0], ["Ca", "4i", 0.3689, 0, 0.1819], ["Ca", "8j", 0.1953, 0.1264, 0.5868], ["Ag", "4h", 0, 0.3165, 0.5], ["Al", "2a", 0, 0, 0]]}}, "notes_on_the_results": {"notes": ["In a separate calculation of its elastic constants at 0 K, a strain lowered the structure's energy, so it came out mechanically unstable. These values are for it undistorted.", "No moments survive from a start with parallel spins. The first, coarse run had moments, which died in the relaxation."]}, "run_times": {"relaxation_and_ground_state": ["The learned potential PET-MAD, first guess at the structure, which DFT may not use (11 atoms): 14 s on 4 vCPUs (AMD EPYC).", "r²SCAN single point, 2 runs (11 atoms): 17 s (96 k-points, light settings) and 37 s (24 k-points, spin-polarised) on 4 vCPUs (AMD EPYC).", "r²SCAN single point, 2 runs (11 atoms): 12 s (96 k-points, spin-polarised, light settings) and 16 s (270 k-points) on 16 vCPUs (AMD EPYC).", "r²SCAN relaxation, 2 runs (11 atoms, 135 k-points, spin-polarised, 4 steps): 32 to 34 s each on 16 vCPUs (AMD EPYC).", "r²SCAN single point with band energies (11 atoms, 150 k-points, bands at 188 k-points): 17 s on 16 vCPUs (AMD EPYC).", "Together these used 34 vCPU-minutes."]}}